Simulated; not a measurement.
{"formula": "Ni7InGe2", "space_group": "I4/mmm", "property": "relaxed structure and formation energy", "method": {"name": "r²SCAN", "program": "dft", "known_error": "On alloys and other crystals with few anions or none in our tests, it missed measured formation enthalpies by 0.05 eV per atom and volumes by 1.5% on average. Its competing phases and elements may have used any of our builds. Put on one zero, their energies agreed within 0.13 meV per atom in nine of ten, but about one magnetic run in fifty ended in another state."}, "notes": ["A learned potential took the relaxation's first steps, and DFT finished it. No distortion of lower symmetry was looked for, except any that an order of spins or orbitals brings, so the crystal may be unstable against one.", "The hull is built from a list of measured and predicted phases of these elements, in the same method. Most of those were relaxed by a learned potential and then loosely by DFT, which in a few left the potential's cell as it was.", "In our tests the cohesive energies of 22 transition metals missed by 0.4 eV per atom on average, and a compound carries its elements' errors in proportion.", "The states at the Fermi level are averaged over about 0.1 eV.", "A label such as Ni1 counts that element's sites, in the structure's order.", "Our list of phases has no other structure of this formula, so none was compared."], "values": {"formation_energy_eV_per_atom": -0.112, "energy_above_hull_meV_per_atom": 128, "cohesive_energy_eV_per_atom": 4.38, "band_gap_eV": 0.0, "states_at_fermi_level_per_eV_per_atom": 0.4, "unenhanced_sommerfeld_coefficient_mJ_per_K2_per_mol_of_atoms": 0.94, "density_g_per_cm3": 8.63, "volume_Å3_per_atom": 12.91, "magnetic_order": "none", "dimensions_of_bonding": 3, "is_polar": false, "nearest_neighbours_Å": {"Ni–Ge": 2.31, "Ni–In": 2.61, "Ni–Ni": 2.61}, "neighbours": {"Ni1": "8 Ni at 2.61 Å and 4 In at 2.66 Å [cuboctahedron]", "Ni2": "4 Ge at 2.35 Å and 6 Ni (4 at 2.66 and 2 at 2.74 Å)", "Ni3": "2 Ge at 2.31 Å (109° apart), 7 Ni (2 at 2.61, 4 at 2.66 and 1 at 2.74 Å) and 2 In at 2.61 Å", "In": "12 Ni (8 at 2.61 and 4 at 2.66 Å) [cuboctahedron]", "Ge": "8 Ni (4 at 2.31 and 4 at 2.35 Å) [cube]"}, "shortest_distances_of_other_pairs_Å": {"In–In": 3.76, "Ge–Ge": 3.76}, "lowest_mixture_of_other_formulas": [{"formula": "Ni3Ge", "space_group": "Pm-3m", "share_of_atoms": 0.8, "formation_energy_eV_per_atom": -0.244, "structure_is_from": "the Materials Project"}, {"formula": "NiIn", "space_group": "P6/mmm", "share_of_atoms": 0.2, "formation_energy_eV_per_atom": -0.222, "structure_is_from": "the Materials Project"}], "energy_above_that_mixture_meV_per_atom": 128}, "structure": {"cell": {"a": 3.763, "c": 18.238}, "sites": [["Ni", "2a", 0, 0, 0], ["Ni", "4d", 0, 0.5, 0.25], ["Ni", "8g", 0, 0.5, 0.0995], ["In", "2b", 0, 0, 0.5], ["Ge", "4e", 0, 0, 0.1732]], "relaxed_in": "r²SCAN", "before_relaxation": {"source": "a calculated one from the Alexandria database", "space_group": "I4/mmm", "cell": {"a": 3.803, "c": 18.505}, "sites": [["Ni", "2a", 0, 0, 0], ["Ni", "4d", 0, 0.5, 0.25], ["Ni", "8g", 0, 0.5, 0.0995], ["In", "2b", 0, 0, 0.5], ["Ge", "4e", 0, 0, 0.1733]]}}, "notes_on_the_results": {"notes": ["The formation energy is relative to ferromagnetic fcc Ni, tetragonal In and diamond Ge.", "No lower state came from starting with parallel or opposed spins."]}, "run_times": {"relaxation_and_ground_state": ["The learned potential PET-OMat, first guess at the structure, which DFT may not use (10 atoms): 7 s on 4 vCPUs (Intel Xeon).", "r²SCAN single point, 8 runs: from 11 s (10 atoms, 256 k-points, light settings) to 52 s (20 atoms, 128 k-points, spin-polarised, light settings) on 4 vCPUs (Intel Xeon), summing to 3.0 min.", "r²SCAN single point, 2 runs (20 atoms, spin-polarised, light settings): 9 s (128 k-points) and 25 s (196 k-points) on 16 vCPUs.", "r²SCAN relaxation (10 atoms, 288 k-points, 6 steps): 20 s on 4 vCPUs (Intel Xeon).", "r²SCAN single point with band energies (10 atoms, 512 k-points, bands at 157 k-points): 16 s on 16 vCPUs (Intel Xeon).", "Together these used 27 vCPU-minutes."]}}